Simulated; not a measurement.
{"formula": "CaZrO3", "space_group": "R-3c", "property": "refractive index and optical absorption", "method": {"name": "r²SCAN by independent particles, moved to HSE06's gap, without excitons, local fields, phonons or spin–orbit coupling", "program": "our DFT code", "known_error": "In our tests on 54 crystals with direct gaps over 1.2 eV, it missed the refractive index measured below the gap by 3% on average, while Abbe numbers were about a quarter too high, and absorption near the edge was often only half the measured."}, "notes": ["The remaining notes are on the crystal's structure and ground state.", "The gap in r²SCAN is typically 20 to 30% too narrow, by our tests."], "values": {"refractive_index_at_long_wavelengths": 1.98, "electronic_permittivity": 3.92, "refractive_index_at_589_nm": 2.02, "refractive_index_at_589_nm_by_polarisation": {"across c": 2.03, "along c": 1.99}, "birefringence_at_long_wavelengths": 0.041, "birefringence_at_589_nm": 0.043, "abbe_number": 38, "onset_of_direct_absorption_at_1_per_μm_eV": 5.78, "onset_above_band_gap_eV": 0.27, "onset_of_direct_absorption_at_10_per_μm_eV": 5.99, "direct_absorption_at_589_nm_per_μm": 0, "efficiency_of_an_ideal_solar_cell_0.5_μm_thick_by_direct_absorption_percent": 0.0}, "measured": ["Measured on CaZrO3 (orthorhombic perovskite, Pnma): refractive index 2.05 (at 589 nm, least principal value).", "Measured on CaZrO3 (orthorhombic perovskite, Pnma): refractive index 2.06 (at 589 nm, greatest principal value)."], "structure": {"cell": {"a": 5.706, "c": 13.996}, "sites": [["Ca", "6a", 0, 0, 0.25], ["Zr", "6b", 0, 0, 0], ["O", "18e", 0.4031, 0, 0.25]], "relaxed_in": "r²SCAN", "starting_structure": "a calculated one from the Open Quantum Materials Database"}, "ground_state": {"method": "r²SCAN", "program": "our DFT code", "energy_above_hull_meV_per_atom": 35, "magnetic_order": "none"}, "repeats": [{"of": "an absorption spectrum", "report": ["Optical spectrum by independent particles, in VASP with r²SCAN, on the structure that r²SCAN relaxed in our DFT code, without excitons, local fields, phonons or spin–orbit coupling. It takes from our DFT code what the highest bands add to ε₁. VASP's own direct gap at our DFT code's k-point is 4.46 eV, against 4.47 in our DFT code. VASP's spectrum is moved to the first run's gaps in HSE06, which weren't repeated here.", "It gives: Kane energy of the transition across the least direct gap, 0.15 eV; photon energy at which absorption reaches 1 per μm, 5.80 eV; height of the onset of absorption above the band gap, 0.29 eV; absorption coefficient at 589 nm, 0.00 per μm; spread of the onset of absorption between polarisations, 0.08 eV; refractive index at 589 nm, 2.02; birefringence at 589 nm, 0.042; electronic permittivity by independent particles, 3.92; Abbe number, 38.3; long-wave birefringence by independent particles, 0.041; limiting solar efficiency of a film 500 nm thick, 0.0%."]}], "notes_on_the_results": {"notes": ["Every transition is moved up by 1.04 eV, which makes the least direct gap 5.51 eV, as in HSE06. That is also its band gap.", "The transition across r²SCAN's least direct gap, at Γ, is weak: its Kane energy 2|p|²/m is 0.15 eV, as a mean over polarisations (0.00 across c and 0.44 along c). The first transition at that point whose mean Kane energy is 1 eV or more lies 0.49 eV higher.", "The polarisations' onsets lie close together: their spread, from where one reaches 1 per μm to where all do, is 0.07 eV.", "Up to 13 eV, the mean ε₂, smoothed by 0.1 eV, has peaks of 6.8 at 7.5 eV, 5.2 at 9.0 eV and 4.6 at 11.2 eV.", "The onsets share the error of HSE06's gap. In our tests on crystals other than halides to which it gave 4 to 6 eV, HSE06 missed 14 measured band gaps by 0.4 eV on average, nearly always too narrow, and 28 edges of absorption by as much, either way.", "The remaining notes are on the crystal's structure and ground state.", "The crystal lies 35 meV per atom above another structure of this formula, a measured one (COD 1532747) in space group Pnma."]}, "run_times": {"this_property": ["Our DFT code, HSE06 single point with band energies (10 atoms, 50 k-points, bands at 3 k-points): 10 s on 16 vCPUs (AMD EPYC).", "Our DFT code, r²SCAN single point with independent-particle optics, 2 runs (10 atoms, 5×5×5 k-mesh): 8 s (1 k-point for the optics, 38 empty bands) and 5.1 min (50 empty bands, k·p interpolation between the k-points) on 4 vCPUs (AMD EPYC).", "Together these used 24 vCPU-minutes."]}}